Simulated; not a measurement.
{"material": "amorphous Ge₁₇As₈Se₄₅Te₃₀", "family": "infrared chalcogenide glasses", "design": {"base": "Se", "second": "Ge", "second_percent": 17, "third": "As", "third_percent": 8, "fourth": "Te", "fourth_percent": 30}, "nominal_atomic_percent": {"As": 8.0, "Ge": 17.0, "Se": 45.0, "Te": 30.0}, "method": "One cell of this glass, which learned potentials quenched from the melt and DFT then relaxed. One cell's values scatter about the glass's. The melts were cooled under a load, which was chosen to bring six trial glasses near their measured densities. So fast a quench leaves more disorder than a real glass has, and the composition may really crystallise or unmix. VASP then calculated the cells in r²SCAN+rVV10 at one k-point, without spin. A cell counts as relaxed if no force is over 0.15 eV/Å. A learned potential proposes how the ions follow a strain or a field, and directions in which it slides are pinned. That can leave one cell's modulus a fifth too high. The moduli are Voigt's averages, an upper bound. Neighbours are counted within 0.4 Å of the sum of their covalent radii but not across four-membered rings, and their means are over the atoms. The mean bond length averages each kind of bond's median. The formation energy is from the elements' crystals and molecules, whose runs had their own cutoff and k-meshes, with no correction. The electrons' responses are plain r²SCAN's. The spectrum is of independent electrons on a finer mesh, with the empty bands raised by HSE06's shift. Tauc's line is fitted where α is 100,000 to 400,000 per cm. The index is at 1550 nm, from that spectrum alone. The index leaves out the defects' absorption, below the Tauc gap or under 0.25 eV in r²SCAN. A nearly gapless cell's index can be a fifth from the others'.", "check_against_measurements": {"summary": "Against measurements on chalcogenide films and glasses, this method's mean error, and its root-mean-square error in a change, were: density 3% low and 4% (32 cases, and 1 with no value); Young's modulus 14% low and 20% (32 cases); index 7% high and 11% (18 cases); dielectric constant κ 4% high and 24% (8 cases, and 2 with no value); Tauc gap 22% low and 29% (27 cases). Over amorphous materials of all sorts, they were 1% high and 2% for 50 bond lengths, and 1% high and 13% for 53 coordination numbers. Between like materials the Tauc gap did no better than predicting no change. There were too few cases to judge dielectric constant κ. No formation energy or thermal conductivity was compared.", "properties": {"density": {"bar": "met", "least_change_taken_as_resolved": "10%"}, "Young's modulus": {"bar": "missed, with an error in a change of 20%, against a bar of 13% and 44% for predicting no change", "least_change_taken_as_resolved": "22%"}, "refractive index": {"bar": "missed, with an error in a change of 11%, against a bar of 3.5% and 22% for predicting no change", "least_change_taken_as_resolved": "13%"}, "mean bond length": {"bar": "missed, with an error in a change of 2.7% among films, against a bar of 2% and 22% for predicting no change", "least_change_taken_as_resolved": "4%"}, "mean coordination number": {"bar": "missed, with an error in a change of 13% (15% among films), against a bar of 10% and 69% for predicting no change", "least_change_taken_as_resolved": "17%"}}, "failed": {"Tauc gap, between like materials": "an error in a change of 29%, against a bar of 9% and 24% for predicting no change"}}, "atoms_in_the_cell": {"As": 8, "Ge": 17, "Se": 45, "Te": 30}, "density_g_per_cm3": 4.758, "youngs_modulus_gpa": 16.808, "mean_coordination": 2.52, "mean_bond_length_angstrom": 2.515, "formation_energy_ev_per_atom": -0.059, "static_dielectric_constant": 14.603, "refractive_index": 3.163, "tauc_gap_ev": 1.018, "bulk_modulus_gpa": 13.546, "shear_modulus_gpa": 6.499, "electronic_dielectric_constant": 9.298, "hse06_gap_between_levels_at_gamma_ev": 1.225, "failures": [], "structure_from_the_learned_potential": {"cubic_cell_side_angstrom": 14.756, "positions_angstrom": {"As": [[9.11, 12.239, 7.878], [13.763, 7.768, 13.416], [7.398, 8.068, 13.209], [3.061, 11.778, 12.406], [7.661, 10.377, 10.507], [6.773, 7.188, 5.52], [1.345, 2.636, 0.472], [1.794, 9.96, 4.876]], "Ge": [[9.461, 8.659, 3.642], [4.963, 0.636, 2.911], [3.833, 7.918, 7.161], [4.144, 9.968, 13.782], [7.083, 8.844, 0.748], [14.092, 14.386, 0.161], [1.549, 5.799, 7.352], [3.431, 3.326, 9.494], [12.117, 8.013, 10.441], [7.728, 14.251, 1.515], [0.242, 10.07, 11.13], [13.374, 9.24, 4.448], [4.202, 3.152, 12.945], [6.91, 3.601, 10.216], [0.408, 12.391, 2.683], [7.399, 4.363, 13.658], [10.862, 13.821, 0.363]], "Se": [[8.726, 13.369, 14.303], [8.008, 2.113, 13.239], [13.944, 1.004, 10.342], [11.061, 5.978, 9.741], [9.636, 6.284, 3.67], [5.501, 14.561, 0.773], [0.08, 9.988, 13.553], [8.86, 2.895, 9.075], [3.127, 6.259, 5.593], [11.079, 1.329, 1.103], [5.178, 8.342, 12.378], [14.215, 1.804, 13.976], [5.226, 4.449, 14.607], [11.113, 9.804, 4.934], [6.138, 6.979, 1.942], [9.303, 9.467, 1.424], [8.579, 10.081, 12.704], [2.914, 1.416, 13.854], [14.485, 7.893, 10.281], [1.58, 3.495, 8.005], [2.285, 12.221, 4.137], [2.591, 7.148, 9.028], [3.445, 10.2, 6.629], [14.543, 10.264, 6.223], [2.309, 8.835, 0.153], [3.501, 1.104, 10.151], [5.433, 4.207, 8.482], [5.892, 2.871, 2.933], [5.578, 10.707, 0.814], [11.43, 9.639, 8.863], [8.856, 5.376, 0.348], [13.614, 4.577, 12.259], [3.111, 4.64, 11.451], [11.625, 8.592, 12.686], [14.316, 10.124, 2.4], [1.234, 12.978, 0.483], [13.886, 6.885, 4.317], [6.114, 7.673, 7.767], [7.525, 9.381, 4.828], [7.383, 5.48, 11.528], [12.464, 13.446, 13.436], [11.533, 12.411, 2.17], [2.603, 0.659, 2.906], [7.771, 12.584, 3.188], [2.548, 10.32, 10.573]], "Te": [[6.586, 11.501, 7.515], [13.252, 14.415, 2.734], [4.607, 1.269, 6.415], [5.979, 13.933, 4.805], [6.326, 3.213, 5.45], [13.764, 6.186, 6.785], [12.843, 7.569, 1.177], [10.252, 13.609, 4.808], [1.578, 5.189, 14.41], [12.884, 13.896, 5.962], [9.056, 12.58, 10.464], [11.086, 4.696, 13.451], [2.281, 5.581, 2.335], [5.427, 12.652, 11.577], [5.165, 13.426, 8.909], [10.167, 1.627, 10.9], [9.071, 14.735, 7.104], [11.735, 0.448, 8.868], [3.74, 7.958, 2.24], [9.049, 8.717, 8.897], [0.629, 13.821, 9.603], [2.12, 2.07, 5.031], [8.716, 1.835, 2.181], [5.93, 1.546, 11.641], [12.916, 1.909, 6.073], [12.512, 4.824, 0.985], [13.462, 11.867, 10.034], [9.092, 6.067, 6.146], [13.075, 4.394, 9.794], [14.248, 2.599, 3.698]]}}, "structure_relaxed_by_dft": {"cubic_cell_side_angstrom": 14.762, "positions_angstrom": {"As": [[9.173, 12.306, 8.008], [13.756, 7.678, 13.428], [7.354, 8.066, 13.254], [3.046, 11.854, 12.409], [7.668, 10.411, 10.561], [6.836, 7.253, 5.569], [1.237, 2.611, 0.416], [1.861, 9.998, 4.898]], "Ge": [[9.518, 8.701, 3.626], [4.958, 0.524, 2.896], [3.86, 7.989, 7.203], [4.072, 9.989, 13.77], [7.028, 8.799, 0.801], [14.124, 14.385, 0.071], [1.579, 5.85, 7.371], [3.468, 3.358, 9.485], [12.144, 8.065, 10.415], [7.706, 14.19, 1.461], [0.29, 10.047, 11.107], [13.44, 9.227, 4.446], [4.164, 3.149, 12.961], [6.946, 3.565, 10.194], [0.427, 12.401, 2.68], [7.333, 4.391, 13.665], [10.87, 13.785, 0.292]], "Se": [[8.725, 13.35, 14.241], [7.988, 2.145, 13.298], [14.003, 1.023, 10.462], [11.068, 6.012, 9.775], [9.696, 6.313, 3.706], [5.493, 14.607, 0.699], [0.14, 9.973, 13.575], [8.949, 2.911, 9.092], [3.077, 6.418, 5.585], [11.074, 1.285, 1.041], [5.153, 8.365, 12.383], [14.188, 1.781, 13.809], [5.179, 4.435, 14.641], [11.186, 9.888, 4.872], [6.196, 6.937, 2.037], [9.283, 9.415, 1.369], [8.558, 10.095, 12.777], [2.88, 1.402, 13.858], [14.524, 7.887, 10.258], [1.627, 3.542, 7.988], [2.268, 12.296, 4.213], [2.635, 7.181, 9.069], [3.51, 10.271, 6.663], [14.601, 10.189, 6.267], [2.157, 8.76, 14.69], [3.485, 1.149, 10.172], [5.489, 4.164, 8.419], [5.96, 2.72, 2.999], [5.476, 10.653, 0.843], [11.438, 9.679, 8.834], [8.752, 5.46, 0.36], [13.51, 4.638, 12.34], [3.183, 4.694, 11.434], [11.672, 8.645, 12.682], [14.496, 10.075, 2.433], [1.256, 12.945, 0.454], [13.926, 6.863, 4.323], [6.152, 7.755, 7.819], [7.617, 9.451, 4.855], [7.338, 5.476, 11.512], [12.478, 13.409, 13.364], [11.483, 12.395, 2.13], [2.593, 0.632, 2.866], [7.69, 12.455, 3.042], [2.588, 10.37, 10.563]], "Te": [[6.653, 11.539, 7.634], [13.195, 14.401, 2.647], [4.505, 1.074, 6.378], [6.006, 13.797, 4.754], [6.208, 3.087, 5.582], [13.791, 6.174, 6.796], [12.806, 7.519, 1.164], [10.234, 13.671, 4.894], [1.415, 5.147, 14.438], [12.886, 13.995, 5.874], [9.009, 12.671, 10.59], [10.899, 4.846, 13.452], [2.233, 5.576, 2.316], [5.461, 12.602, 11.644], [5.243, 13.501, 8.988], [10.15, 1.469, 10.875], [9.086, 0.015, 7.175], [11.887, 0.516, 8.871], [3.742, 7.863, 2.113], [9.062, 8.757, 8.937], [0.74, 13.85, 9.786], [2.055, 1.986, 5.002], [8.71, 1.754, 2.193], [5.957, 1.57, 11.685], [12.963, 1.998, 5.995], [12.356, 4.791, 0.98], [13.536, 11.888, 10.072], [9.151, 6.163, 6.185], [13.061, 4.419, 9.84], [14.266, 2.583, 3.533]]}}, "run_times": ["melt and quench on a learned NEP in LAMMPS, and an anneal on PET-MAD-S 1.6, 6 runs (100 atoms): 1,258 to 1,373 s each on 4 vCPUs (AMD EPYC).", "r²SCAN+rVV10 relaxation in VASP, 6 runs (100 atoms): 435 to 1,335 s each on 16 vCPUs (AMD EPYC).", "r²SCAN response to a field in VASP, 4 runs (100 atoms): 1,829 to 3,331 s each on 16 vCPUs (AMD EPYC, Intel Xeon).", "r²SCAN+rVV10 force constants in VASP, 4 runs (100 atoms): 662 to 3,562 s each on 16 vCPUs (AMD EPYC, Intel Xeon).", "r²SCAN+rVV10 elastic constants in VASP, 6 runs (100 atoms): 1,247 to 1,731 s each on 16 vCPUs (AMD EPYC).", "HSE06 levels in VASP, 4 runs (100 atoms): 233 to 570 s each on 16 vCPUs (AMD EPYC).", "r²SCAN optical spectrum in VASP, 4 runs (100 atoms): 514 to 1,939 s each on 16 vCPUs (AMD EPYC, Intel Xeon)."]}